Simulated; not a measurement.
{"formula": "W2MoSe2S4", "space_group": "P3m1", "property": "spin–orbit splittings at the band edges", "method": {"name": "r²SCAN with spin–orbit coupling", "program": "dft", "known_error": "In our tests on 11 semiconductors with no atom heavier than tellurium, r²SCAN's split-off energies were typically 5% under the measured ones (in Carrier and Wei, arXiv:cond-mat/0403409), while its gaps are usually too narrow, and its spin splittings have had only one test against measurement (Sakano et al., arXiv:1205.3005)."}, "notes": ["The bands, and so the gap, were made self-consistent with spin–orbit coupling, with no atom moved.", "The remaining notes are on the crystal's structure and ground state.", "With spin–orbit coupling a gap in r²SCAN+rVV10 is usually too narrow, so it needn't be nearer the real one than the gap without."], "caution": "The crystal's structure or ground state is in some doubt; see the notes after the results.", "values": {"r²SCAN_gap_without_the_coupling_eV": 0.73, "r²SCAN_gap_with_the_coupling_eV": 0.5, "valence_top_at": "H", "conduction_bottom_at": "H", "valence_spin_splitting_meV": 440, "conduction_spin_splitting_meV": 3}, "structure": {"cell": {"a": 3.212, "c": 19.625}, "sites": [["W", "1a", 0, 0, 0], ["W", "1a", 0, 0, 0.3575], ["Mo", "1b", "1/3", "2/3", 0.6734], ["Se", "1b", "1/3", "2/3", 0.0865], ["Se", "1b", "1/3", "2/3", 0.9135], ["S", "1a", 0, 0, 0.5948], ["S", "1a", 0, 0, 0.752], ["S", "1b", "1/3", "2/3", 0.2786], ["S", "1b", "1/3", "2/3", 0.4364]], "relaxed_in": "r²SCAN+rVV10", "starting_structure": "a calculated one from the Alexandria database"}, "ground_state": {"method": "r²SCAN+rVV10", "program": "dft", "energy_above_hull_meV_per_atom": 41, "magnetic_order": "none"}, "notes_on_the_results": {"notes": ["Without the coupling, neither edge is a threefold level that lies clear of the other bands, so no split-off energy is given.", "Spins at the valence edge: the band's two branches lie 436 meV apart, with their spins along [0 0 1]. The edge is a valley away from the k-points at which time reversal makes them meet, so it has no linear coefficient.", "Spins at the conduction edge: the band's two branches lie 3.1 meV apart. The edge is a valley away from the k-points at which time reversal makes them meet, so it has no linear coefficient.", "The remaining notes are on the crystal's structure and ground state.", "Another structure of this formula, one from the Materials Project in space group P-6m2, lies 6 meV per atom below the crystal.", "At its size, the gap in r²SCAN+rVV10 is typically 20 to 40% too narrow, by our tests, and can be under half the real one."]}, "run_times": {"this_property": ["r²SCAN single point, 2 runs (9 atoms): 8 s (98 k-points) and 11 s (288 k-points) on 4 vCPUs (AMD EPYC).", "r²SCAN single point with band energies (9 atoms, 200 k-points, bands at 123 k-points): 11 s on 16 vCPUs (AMD EPYC).", "r²SCAN single point with band energies (9 atoms, 200 k-points, bands at 38 k-points): 15 s on 4 vCPUs (AMD EPYC).", "r²SCAN+SOC single point with band energies (9 atoms, 144 k-points, with a search for the band edges over many further k-points): 26 s on 16 vCPUs (AMD EPYC).", "Together these used 12 vCPU-minutes."]}}